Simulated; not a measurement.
{"guest": "Cl", "face": "Ru(10-10)", "about": "Cl on the face and between the atoms under it. That bears on whether it gathers at the face of a growing film of Ru, or is buried in it.", "coverage": "1 Cl atom in the cell, or 1.4 on each nm²", "method": "Plane-wave PAW DFT in VASP 6.6.1, with its usual datasets at 450 eV. rev-vdW-DF2 made the structures, from the proposals of the learned potential PET-MAD. RPBE, BEEF-vdW and r²SCAN+rVV10 are single points on those, with all lengths scaled to each one's own lattice. The face is an ideal one, in a small cell with no other defect, and energies are electronic unless they say otherwise. The slab is Ru60, 10.0 Å thick with its lowest 18 atoms held, in a cell of 0.69 nm² by 23.7 Å. Its k-mesh is 3×3 for structures and 4×4 shifted for energies, which are extrapolated from a Gaussian smearing of 0.2 eV, and have a dipole correction. The slab's runs have no spin, and each state was tested for a magnet from one start in rev-vdW-DF2. Against rev-vdW-DF2's, lengths are +0.9% in RPBE, +0.8% in BEEF-vdW, -0.3% in r²SCAN+rVV10. A depth is measured from the surface that a ball of radius 4 Å traces as it rolls over the film's nuclei. An atom is on the face where that is negative, shallow down to 2.15 Å, and deep from there to 4.3 Å.", "search": "PET-MAD relaxed 81 starts of the atom, on the face and under it, and found 8 minima that leave the other atoms on their sites. DFT relaxed the lowest few of each zone. A zone's state is the lowest that ended there. Any structure in which whole planes of the film had slid was set aside, even if lower, since these values are for the unfaulted film. PET-MAD then tried 96 bands between near minima, and 48 pushes of the atom. A top is the highest saddle that DFT converged on the lowest route that was found between two states, and was followed down on both sides. A route may begin at any site on the face whose depth is less than −0.8 Å, since moves along the face are taken to be easier. A lower state or route may exist, and a hop this near the face needn't have the bulk's barrier. Last, as a test, each buried state with a film atom over 0.6 Å off its clean site was shaken at random, by about 0.08 Å an atom, and relaxed again. One such shake can miss an unstable state.", "known_errors": ["Our check against measurements, mostly quoted ones, had only lone atoms in pure metals, with no halogen and only two on a lattice site. It added the interstitials' zero-point energies. For the deepest H's energy against the enthalpy of solution in the bulk, in 14 cases (H), rev-vdW-DF2 was off by a mean 0.11 eV (24% of their mean size), and by 21% in the changes between them, which met our mark. The first figure is 42% in RPBE, 52% in BEEF-vdW and 23% in r²SCAN+rVV10. For the face's state against the deepest, beside the enthalpy of segregation, in 15 cases (C, S, Si and H), rev-vdW-DF2 was off by a mean 0.29 eV (23% of their mean size), and by 56% in the changes between them, which missed our mark. The first figure is 25% in RPBE, 25% in BEEF-vdW and 30% in r²SCAN+rVV10. Those on a lattice site were off by 0.70 eV (50%) and 0.75 eV (79%), against measurements that we had marked beforehand as weak.", "For the barriers against measured ones, most of which are of diffusion in the bulk and were set beside the inner hop's, in 15 cases (C, H, N and O), rev-vdW-DF2 was off by a mean 0.24 eV (18% of their mean size), and by 34% in the changes between them, which missed our mark. The first figure is 17% in RPBE, 19% in BEEF-vdW and 19% in r²SCAN+rVV10.", "In random samples, the differences between a case's states and tops moved by a mean 0.01 eV (1% of their mean size) and at most 0.10 eV, in 174 cases, with two more k-points each way in rev-vdW-DF2. Lone atoms' formation energies then moved by a mean 0.01 eV (1% of their mean size) and at most 0.14 eV, in 171 cases. The Bader charges' grid wasn't tested.", "Our DFT code, a second code with its own datasets, differed on the energies between states and tops by a mean 0.02 eV (1% of their mean size) and at most 0.14 eV, in 122 cases, and in r²SCAN+rVV10 by a mean 0.02 eV (1% of their mean size) and at most 0.15 eV, in 122 cases. It didn't repeat the formation energies.", "On lattice sites, a larger slab moved those differences in rev-vdW-DF2 by a mean 0.11 eV (13% of their mean size) and at most 0.53 eV, in 18 cases, and the formation energies by a mean 0.09 eV (5% of their mean size) and at most 0.59 eV, in 20 cases.", "Between the atoms, a larger slab moved those differences in rev-vdW-DF2 by a mean 0.08 eV (4% of their mean size) and at most 0.37 eV, in 9 cases, and the formation energies by a mean 0.05 eV (4% of their mean size) and at most 0.20 eV, in 9 cases.", "With three times the starts, on the same potential, 1 of 119 states and 1 of 15 tops were new or over 0.05 eV lower."], "states": {"on the face": {"formation_energy_eV": {"from": "HCl less ½ H2, in the gas", "rev-vdW-DF2": -1.73, "RPBE": -1.26, "BEEF-vdW": -1.53, "r²SCAN+rVV10": -1.83, "range": "0.57 eV, 36% of their mean size", "signs": "agree"}, "in_rev-vdW-DF2": {"depth_Å": -2.2, "height_over_the_clean_face's_outermost_atoms_Å": 2.03, "nearest_neighbours_Å": {"Ru": [2.38, 2.38]}, "bader_charge_e": -0.42, "largest_move_of_a_film_atom_Å": 0.07, "strain_energy_of_the_film_without_its_guests_on_the_structures_mesh_eV": 0.07, "wavenumbers_cm-1": "77 147 266", "it_and_its_neighbours_Å": "Cl 0.00 0.00 2.03; Ru -1.36 0.00 0.07; Ru 1.35 0.00 0.07"}}, "shallow": "No minimum was found that leaves the other atoms on their sites. DFT's starts there ended 1 with one of the film's atoms moved by over 1.5 Å.", "deep": {"formation_energy_eV": {"from": "HCl less ½ H2, in the gas", "rev-vdW-DF2": 7.1, "RPBE": 7.53, "BEEF-vdW": 7.2, "r²SCAN+rVV10": 7.39, "range": "0.43 eV, 6% of their mean size", "signs": "agree"}, "energy_over_that_on_the_face_eV": {"rev-vdW-DF2": 8.83, "RPBE": 8.78, "BEEF-vdW": 8.73, "r²SCAN+rVV10": 9.22, "range": "0.49 eV, 6% of their mean size", "signs": "agree"}, "in_rev-vdW-DF2": {"depth_Å": 2.94, "height_over_the_clean_face's_outermost_atoms_Å": -3.35, "nearest_neighbours_Å": {"Ru": [2.1, 2.14, 2.14, 2.22, 2.22]}, "bader_charge_e": -0.51, "largest_move_of_a_film_atom_Å": 0.83, "strain_energy_of_the_film_without_its_guests_on_the_structures_mesh_eV": 3.97, "wavenumbers_cm-1": "351 415 461", "it_and_its_neighbours_Å": "Cl 0.00 0.00 -3.35; Ru 0.00 -0.96 -1.48; Ru -1.54 -0.68 -4.68; Ru 1.54 -0.68 -4.68; Ru 1.46 1.62 -2.94; Ru -1.46 1.62 -2.94"}}}, "barriers": {"rates": "By transition-state theory for one atom, at kT/h over the highest in free energy of the top and the two states, with no tunnelling or count of equivalent paths. Only that atom vibrates, harmonically and as in rev-vdW-DF2, with modes under 50 cm⁻¹ raised to that. At a top it has the two modes across its own motion.", "°C": [200, 300, 400], "from the face to the deep state": {"route": "PET-MAD's route has 7 saddles, of which DFT tried the highest 1.", "inward": {"barrier_eV": {"rev-vdW-DF2": 8.86, "RPBE": 8.81, "BEEF-vdW": 8.75, "r²SCAN+rVV10": 9.26, "range": "0.51 eV, 6% of their mean size"}, "rev-vdW-DF2_zero_point_change_to_the_top_eV": 0.02, "rev-vdW-DF2_prefactor_at_300_°C_per_s": "8.6e+11", "log10_rate_constant_per_s": {"rev-vdW-DF2": [-82.6, -66.1, -54.5], "RPBE": [-82.1, -65.7, -54.2], "BEEF-vdW": [-81.4, -65.2, -53.7], "r²SCAN+rVV10": [-86.8, -69.6, -57.5], "range": [5.4, 4.4, 3.8]}}, "outward": {"no_single_barrier_or_rate": "In rev-vdW-DF2 on the structures' mesh, the route passes a minimum 2.12 eV under this state, at a depth of 2.4 Å, from which it has to climb 1.93 eV. That minimum would hold the atom, and the top's height wouldn't give the time that this way takes.", "top_over_this_state_eV": {"rev-vdW-DF2": 0.03, "RPBE": 0.03, "BEEF-vdW": 0.02, "r²SCAN+rVV10": 0.04, "range": "0.02 eV, of values near zero"}}, "top_in_rev-vdW-DF2": {"depth_Å": 2.88, "height_over_the_clean_face's_outermost_atoms_Å": -3.22, "nearest_neighbours_Å": {"Ru": [2.11, 2.16, 2.18, 2.22, 2.23]}, "bader_charge_e": -0.5, "largest_move_of_a_film_atom_Å": 0.98, "strain_energy_of_the_film_without_its_guests_on_the_structures_mesh_eV": 4.36, "wavenumbers_cm-1": "342 400", "it_and_its_neighbours_Å": "Cl 0.00 0.00 -3.22; Ru 0.14 -1.01 -1.38; Ru -1.49 -0.61 -4.67; Ru 1.52 -0.60 -4.67; Ru -1.43 1.68 -2.97; Ru 1.46 1.67 -2.96"}, "minima_on_its_two_sides_in_rev-vdW-DF2": {"outer": {"is": "with one of the film's atoms moved by over 1.5 Å", "depth_Å": 2.35, "eV_against_the_top_on_the_structures_mesh": -2.14}, "inner": {"is": "deep", "depth_Å": 2.94, "eV_against_the_top_on_the_structures_mesh": -0.02}}}}, "doubts": ["Some of these results are doubtful; see the notes after them."], "notes_on_the_results": {"doubts": ["The deep state isn't the lowest that was found. A structure with one of the film's atoms moved by over 1.5 Å lies 2.12 eV lower, in rev-vdW-DF2 on the structures' mesh, and such structures weren't sought for themselves.", "The top before the deep state is mainly a motion of other atoms than the one that goes in, so its prefactors are rough."]}, "run_times": ["rev-vdW-DF2 single points on a crystal at several volumes in VASP (2 atoms): 370 s on 16 vCPUs (AMD EPYC).", "RPBE single points on a crystal at several volumes in VASP (2 atoms): 45 s on 16 vCPUs (AMD EPYC).", "BEEF-vdW single points on a crystal at several volumes in VASP (2 atoms): 384 s on 16 vCPUs (AMD EPYC).", "r²SCAN+rVV10 single points on a crystal at several volumes in VASP (2 atoms): 132 s on 16 vCPUs (AMD EPYC).", "a search with the learned potential PET-MAD, 5 runs (60 to 61 atoms): 36 to 5,865 s each on 16 vCPUs (AMD EPYC, Intel Xeon).", "rev-vdW-DF2 relaxation of a slab in VASP, with the learned potential PET-MAD choosing the steps, 11 runs (60 to 61 atoms): 755 to 5,931 s each on 16 vCPUs (AMD EPYC, Intel Xeon).", "rev-vdW-DF2 single point on a slab in VASP, with Bader's charges by critic2, 5 runs (60 to 61 atoms): 687 to 1,452 s each on 16 vCPUs (AMD EPYC, Intel Xeon).", "RPBE, BEEF-vdW and r²SCAN+rVV10 single points on a slab in VASP, 5 runs (60 to 61 atoms): 2,596 to 6,244 s each on 16 vCPUs (AMD EPYC, Intel Xeon).", "rev-vdW-DF2 test for spin in VASP (60 atoms): 1,815 s on 16 vCPUs (AMD EPYC).", "rev-vdW-DF2 test for spin, force constants of a guest, and single point without it in VASP, 4 runs (61 atoms): 3,646 to 14,593 s each on 16 vCPUs (AMD EPYC, Intel Xeon).", "rev-vdW-DF2 search for a saddle in VASP, with the learned potential PET-MAD choosing the steps (61 atoms): 3,073 s on 16 vCPUs (Intel Xeon).", "rev-vdW-DF2 relaxations from a saddle's two sides in VASP, with the learned potential PET-MAD choosing the steps (61 atoms): 8,468 s on 16 vCPUs (Intel Xeon).", "rev-vdW-DF2 band between two minima in VASP, with the learned potential PET-MAD choosing the steps (61 atoms): 18,689 s on 32 vCPUs (AMD EPYC).", "rev-vdW-DF2 relaxation of a molecule, and its single points in four functionals, in VASP, 2 runs (2 atoms): 132 to 182 s each on 16 vCPUs (AMD EPYC)."]}